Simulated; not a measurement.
{"formula": "ScPdAl2", "space_group": "Cmcm", "property": "optical response and colour of a metal", "method": {"name": "r²SCAN", "program": "dft", "known_error": "In our tests on 21 metals, its reflectance near 633 nm missed the measured one by 4 percentage points in the median, but by 19 to 28 in copper, TiN and AuAl₂, and in an earlier test by 38 in VN."}, "notes": ["The spectrum is that of independent particles, without local fields or spin–orbit coupling. The free electrons' damping isn't calculated, but taken as 0.1 eV. The transitions between bands are smeared by 0.1 eV, and their lifetimes, which would smooth peaks and dips, are left out.", "A reflectance is a flat surface's at normal incidence, and the colour is that of its mirror reflection in daylight. They and ε are means over polarisations. The film is free-standing and has that mean ε, and the sunlight is AM1.5G. The sphere is far smaller than the wavelength, and a value for a range is a mean over photon energy.", "The lowest plasmon is taken as the first energy at which ε₁ rises through zero with an ε₂ under 2, or under 5 if that zero is sharp. The strongest peak of energy loss can lie far higher. Over 8 eV ε₁ often grazes zero, so the plasmon can be many eV wide, and another zero could have counted. Its energy hasn't been tested against measurement."], "values": {"unscreened_plasma_energy_of_free_electrons_eV": 3.98, "least_unscreened_plasma_energy_over_polarisations_eV": 3.13, "polarisation_of_plasmon_and_onset": "along a", "lowest_plasmon_eV": 15.38, "interband_onset_eV": null, "reflectance_percent": {"450 nm": 49, "550 nm": 55, "633 nm": 56, "650 nm": 57}, "permittivity_at_633_nm": {"ε1": -3.0, "ε2": 18}, "interband_ε2": {"0.5 eV": 39, "0.75 eV": 28, "1 eV": 30, "1.25 eV": 34, "1.5 eV": 26, "2 eV": 18, "3 eV": 11, "5 eV": 11}, "plasmonic_quality_−ε1/ε2_at_633_nm": 0.17, "colour_CIELAB": {"L*": 78, "a*": 1, "b*": 5, "C*": 5}, "sunlight_absorbed_by_an_opaque_piece_percent": 42, "daylight_through_a_10_nm_film_percent": 27, "width_of_hyperbolic_range_eV": 0.0, "absorption_of_a_small_sphere_in_water_um2_per_um3": {"400 to 700 nm": 19, "700 to 1350 nm": 5.1}, "mean_interband_ε2_from_800_to_2500_nm": 31}, "structure": {"cell": {"a": 4.197, "b": 9.749, "c": 6.744}, "sites": [["Sc", "4c", 0, 0.0729, 0.25], ["Pd", "4c", 0, 0.7929, 0.25], ["Al", "8f", 0, 0.3615, 0.0502]], "relaxed_in": "r²SCAN", "starting_structure": "a calculated one from the Alexandria database"}, "ground_state": {"method": "r²SCAN", "program": "dft", "energy_above_hull_meV_per_atom": 0, "magnetic_order": "none"}, "notes_on_the_results": {"notes": ["The free electrons' plasma energy is 3.98 eV (4.6 along a, 4.0 along b and 3.1 along c). The plasmon is given for light polarised along a, where the crystal conducts best. That polarisation's ε₁ first rises through zero at 1.40 eV, but with an ε₂ of 20 that is too damped to count as a plasmon. The lowest zero that is sharp, or has little loss, is the plasmon at 15.38 eV.", "Up to 8 eV, the mean ε₂ of the transitions between bands has local peaks of 35 at 1.2 eV and 11 at 5.0 eV. For light polarised along a, the ε₂ of the transitions between bands is already over 1 at 0.3 eV, the lowest energy that is looked at, so no onset is given. A clear window, in which it stays under 1 just above the plasmon, is looked for only where the plasmon lies under 5 eV.", "At 633 nm, by axis, ε is −5.7 + 16i along a, −4.2 + 20i along b and 0.75 + 19i along c. Depending on the polarisation, it reflects 58% along a, 58% along b and 52% along c, a contrast of 6 points.", "The absorption of a small sphere of it in water has no strong, clear peak between 0.5 and 5 eV, but rises to 45 μm² per μm³ by 5 eV. The sphere's plasmon needs ε₁ near −3.5 and a small ε₂.", "From 2.39 eV to 5.27 eV, ε₁ is negative for one polarisation and positive for another, and that is the widest of several such stretches. But to count as hyperbolic it has to be larger in size than ε₂ in both, and no such range is 0.05 eV wide. Within that stretch it comes nearest at 3.09 eV, where ε is 4.2 + 10i along a, −2.5 + 5.8i along b and −3.6 + 14i along c."]}, "run_times": {"this_property": ["r²SCAN single point with independent-particle optics (8 atoms, 480 k-points, 62 empty bands): 15 min on 4 vCPUs (AMD EPYC)."]}}